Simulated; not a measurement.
{"formula": "LiBaFeF6", "space_group": "P312", "property": "effective masses", "method": {"name": "r²SCAN+U without spin–orbit coupling or phonons, as the bare bands' conductivity masses, averaged over each edge's carriers at 300 K", "program": "The DFT code and BoltzTraP2 26.3.1"}, "notes": ["A carrier's mass is the harmonic mean over directions.", "The distance to the next band is the least at one k-point, among the states within 0.1 eV of the edge.", "A density-of-states mass is that of one band with both spins which would hold as many carriers.", "The moments are held in their order, which a real crystal may have lost at 300 K. Another order, even of nearly the same energy, can halve or double a heavy mass.", "Values are capped at 50 mₑ. A heavier mass is only rough, and the interpolation's noise can make it far too light.", "These masses can depend strongly on the U, and with the same U two codes differed by a quarter in one of our tests. Real carriers in such a crystal may hop as small polarons, which are left out.", "Coordinates of k are in the reciprocal axes of the conventional cell.", "The remaining notes are on the crystal's structure and ground state.", "In our tests on five chlorides and bromides, the gap in r²SCAN with a U was up to 1.5 eV too narrow. We have tested no fluoride, whose gap may be several eV too narrow.", "r²SCAN+U can choose the wrong magnetic order, or give one to a crystal that really has none."], "caution": "Some of these results are doubtful; see the notes after them.", "values": {"electron_mass_mₑ": "over 50", "electron_masses_by_direction_mₑ": {"in the ab plane": "over 50", "along c": "over 50"}, "electron_density_of_states_mass_mₑ": 41, "effective_density_of_conduction_states_at_300_K_per_cm3": 6.6e+21, "conduction_bottom_at": "near k = (0.34, 0.33, 0.47)", "distance_to_the_next_conduction_band_of_its_spin_eV": 0.0, "distance_to_the_conduction_bottom_of_the_other_spin_eV": 2.88, "hole_mass_mₑ": 9.6, "hole_masses_by_direction_mₑ": {"in the ab plane": 9.5, "along c": 9.6}, "hole_density_of_states_mass_mₑ": 11, "effective_density_of_valence_states_at_300_K_per_cm3": 9e+20, "valence_top_at": "near k = (0.34, 0.32, 0.18)", "distance_to_the_next_valence_band_of_its_spin_eV": 0.0, "distance_to_the_valence_top_of_the_other_spin_eV": 0.88}, "structure": {"cell": {"a": 5.256, "c": 5.561}, "sites": [["Li", "1a", 0, 0, 0], ["Ba", "1d", "1/3", "2/3", 0.5], ["Fe", "1e", "2/3", "1/3", 0], ["F", "6l", 0.3451, 0.0551, 0.2009]], "relaxed_in": "r²SCAN+U (U = 2.5 eV on Fe)", "starting_structure": "a calculated one from the Alexandria database"}, "ground_state": {"method": "r²SCAN+U", "program": "dft", "energy_above_hull_meV_per_atom": 16, "magnetic_order": "ferromagnetic", "kind_of_order_is_decided_in_this_method": false}, "notes_on_the_results": {"notes": ["Electrons, whose edge lies at a point near k = (0.34, 0.33, 0.47): 310 mₑ in the ab plane and 120 along c, with a harmonic mean of 200. Their density-of-states mass, that of one band with both spins which would hold as many carriers as all their valleys do, is 41.2 mₑ. At the edge's own wavevector, the next band of its spin lies 0.05 eV higher. Among the states within 0.1 eV of the edge, that vertical distance falls to zero. The other spin's edge lies about 2.88 eV higher.", "The remaining notes are on the crystal's structure and ground state.", "The magnetic order is undecided, since the lowest states are too close to rank with confidence.", "The gap depends on the order: in r²SCAN+U and on the same k-points, another state, with opposed spins and no net moment, has a gap that is 0.05 eV wider."], "on_the_method": {"known_error": "We have no test on magnets or on bands as narrow as its electrons' and holes', whose masses depend strongly on the functional and the U, and whose real carriers often hop as small polarons."}}, "run_times": {"this_property": ["r²SCAN+U single point with band energies, 4 runs (9 atoms, 336 k-points, spin-polarised): from 7 s (bands at 65 k-points) to 28 s (bands at 320 k-points) on 16 vCPUs, summing to 70 s.", "r²SCAN+U single point with band energies, 2 runs (9 atoms, 336 k-points, spin-polarised): 43 s (bands at 37 k-points) and 54 s (bands at 2 k-points) on 4 vCPUs (Intel Xeon).", "BoltzTraP2, band interpolation and Boltzmann transport (9 atoms, 5 bands, 242 irreducible k-points): 7 s on 4 vCPUs (Intel Xeon).", "Together these used 26 vCPU-minutes."]}}